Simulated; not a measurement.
{"what": "Modifying a surface, as before an etch: O replaced by S, on bare anatase TiO₂(101)", "coverage": "2 exchanges in the cell, which is 1.7 per nm², or 1/3 for each (1×1) cell of the unreconstructed face", "series": "The coverage changes, through 1, 2, 3, 4, 6 and 9 in the cell.", "method": "Plane-wave PAW DFT in our DFT code, with a smooth cutoff centred on 570 eV, a Γ-centred 2×2 mesh, a dipole correction, and Gaussian smearing of 0.02 eV, extrapolated to zero. Slabs and gases were relaxed in r²SCAN+rVV10. RPBE, rev-vdW-DF2 and HSE06 are single points on the r²SCAN+rVV10 structures and lattice, and of those only rev-vdW-DF2 has dispersion. The cell keeps the untreated lattice, so a modified layer can be strained. Energies have no zero-point, thermal or spin–orbit terms, and none is a barrier. Each slab's energy had a search for lower electronic states, spin-polarised ones included (a lighter one in HSE06). Each gas is the lowest of a few shapes, in each functional's own lowest spin, which needn't be the measured ground state.", "starting_surface": "Ti₄₈O₉₆, over 116.0 Å². The slab was cut from the bulk crystal, with 4 corrugated layers, of which the lowest is held. Its back is bare and relaxed.", "search": "Basin hopping with short anneals, on the learned potentials PET-MAD-XS and PET-MAD-S (1.6), which have no spin, tried 7,060 structures, with the added atoms on the surface, in its bonds and beneath it. The surface's own atoms could move, but none was added or lost beyond the exchange, which fixes only the net composition. A structure didn't count if a molecule had come off, if two like added atoms had bonded, if one lay among the held atoms, or if it stood over 6 Å above the starting top. DFT calculated 7 of them and relaxed 4, with PET-MAD-S choosing the optimiser's steps. The lowest in this cell needn't be the real surface's form, nor one that it can reach.", "known_errors": "This surface's values haven't been checked against measurements. On elemental metals, r²SCAN+rVV10 overbound 14 measured adatoms by a mean 12% of their bonds (0.41 eV), and RPBE erred by 5%. Against nine measured enthalpies of reactions among main-group gases, the bare electronic energies were off by a mean 2% (0.16 eV) in r²SCAN+rVV10, 8% in RPBE, 5% in rev-vdW-DF2 and 2% in HSE06. Against four of tungsten's fluorides, which also lack spin–orbit coupling, r²SCAN+rVV10 overbound by a mean 7% (0.9 eV). Removal energies haven't been checked against measurements, and aren't etch rates. They can jump by several eV between coverages, with how well the hole heals. Of about 1,600 whose remaining atoms another calculation also reached, a fifth were over 10% lower with the rest in its lowest known form. RPBE's removal energies can be far below the others'. In one test each on Si, TiN and HfO₂, relaxing the slabs in RPBE at its own volume raised them by 1, 5 and 19% (up to 0.65 eV), which closed under a fifth of that difference. A second search, twice as hard and from another seed, ended over 0.05 eV a cell above or below the first in 3 of 78 plain overlayers, and in 33 of 76 rebuilt layers. Those 33 differed by a median 3% of the mean reaction energy (0.04 eV), and four by over 10%. On the same structures and one k-point, VASP differed from our DFT code by a mean 0.7% in both 173 reaction energies (0.01 eV) and 100 removal energies (0.03 eV).", "lowest_structure_in_r²SCAN+rVV10": "The added atoms lie on the surface, and break none of its back bonds.", "reaction_energies_eV (negative is downhill)": [{"reaction": "O(surface) + H₂S(g) → S(surface) + H₂O(g)", "mean_from_the_starting_surface": {"r²SCAN+rVV10": 0.21, "RPBE": 0.38, "rev-vdW-DF2": 0.22, "HSE06": 0.23}, "methods_on_its_sign": "they agree", "mean_from_1_to_2_in_the_cell": {"r²SCAN+rVV10": 0.2, "RPBE": 0.39, "rev-vdW-DF2": 0.21, "HSE06": 0.22}}, {"reaction": "O(surface) + 1/2 S₂(g) → S(surface) + 1/2 O₂(g)", "mean_from_the_starting_surface": {"r²SCAN+rVV10": 1.87, "RPBE": 1.98, "rev-vdW-DF2": 1.88, "HSE06": 1.9}, "methods_on_its_sign": "they agree"}], "the_modified_layer": {"about": "All in r²SCAN+rVV10, as means over each group. For the surface's own atoms, two numbers are the values before and after the modification. Bonds are judged by distance. A back bond joins two of the starting surface's atoms, other than H and terminal groups, and counts as broken once it's 25% longer or another atom has gone into it. ICOHP (more negative for a stronger covalent bond, and not a bond energy) and the bond order ICOBI come from our DFT code's own, still provisional projection, and compare only between bonds of the same elements. Bader's charges are left out where their basins are in doubt. Löwdin's depend on the projection, and show only trends.", "added_atoms": [{"atoms": "2 S, bonded to 2 Ti", "height_over_those_Å": 1.75, "Bader_charge_e": -0.85, "Löwdin_charge_e": -0.4, "S–Ti": {"length_Å": 2.307, "range_Å": [2.25, 2.37], "ICOHP_eV": -4.29, "ICOBI": 1.03}}], "lowest_and_highest_added_atom_over_the_starting_top_Å": [0.58, 0.58], "mean_distance_to_the_nearest_like_added_atom_Å": {"S": 3.72}, "the_surface's_atoms": [{"atoms": "4 Ti, bonded to 1 S of the added atoms", "rise_Å": -0.02, "Bader_charge_e": [2.31, 2.21], "change_of_Löwdin_charge_e": -0.13, "back_bonds_an_atom": {"before": 5.5, "kept": 4.5, "lost_in_the_exchange": 1.0}, "kept_back_bonds": {"to": "O", "length_Å": [1.971, 1.954], "ICOHP_eV": [-4.08, -4.2], "ICOBI": [0.606, 0.619]}}], "broken_back_bonds_in_the_cell": 0}, "levels_eV": {"about": "The edges are the highest filled and lowest empty levels on the mesh, from the vacuum over the top face. The whole slab's are often states of its untreated back, so the upper half's take only levels with a third or more of their weight above about the starting slab's middle, and can jump by 1 eV or more as a level crosses that share. They are a thin slab's, which may be surface states, and aren't the bulk's ionisation energy or electron affinity.", "edges": {"r²SCAN+rVV10": {"before": {"whole_slab": [-7.74, -5.0], "upper_half": [-7.74, -5.0]}, "after": {"whole_slab": [-6.85, -5.31], "upper_half": [-6.85, -5.31]}}, "HSE06": {"before": {"whole_slab": [-8.47, -4.59], "upper_half": [-8.47, -4.59]}, "after": {"whole_slab": [-7.24, -4.91], "upper_half": [-7.24, -4.91]}}}, "rise_of_the_vacuum_level_over_the_held_atoms'_potential": {"r²SCAN+rVV10": 0.34, "RPBE": 0.34, "rev-vdW-DF2": 0.28, "HSE06": 0.35}}, "other_structures": {"others_that_r²SCAN+rVV10_relaxed_to_within_0.01_to_0.2_eV_a_cell": 0, "some_with_other_sites_or_bonds (which needn't be the next lowest)": [{"r²SCAN+rVV10_energy_above_this_one_eV_a_cell": 1.45, "added_atoms": "1 S bonded to 2 Ti; 1 S bonded to 3 Ti, with at least one of those over 0.6 Å above it. Broken bonds of the surface's own: 0."}]}, "structure": {"about": "Relaxed in r²SCAN+rVV10, in Cartesian Å, and without its 102 deepest atoms.", "cell": [[11.325, 0.0, 0.0], [0.0, 10.247, 0.0], [0.0, 0.0, 32.0]], "added": ["S 11.29 7.79 15.38", "S 7.58 7.79 15.38"], "others": ["O 9.44 2.63 14.80", "O 1.92 2.62 14.80", "O 5.63 2.62 14.80", "O 3.77 7.74 14.78", "O 3.77 0.50 14.18", "O 0.01 0.55 14.13", "O 7.54 0.55 14.13", "O 5.63 5.61 14.11", "O 1.91 5.61 14.11", "O 9.44 5.61 14.05", "Ti 9.44 1.05 13.94", "Ti 1.91 1.03 13.93", "Ti 5.64 1.03 13.93", "Ti 0.01 6.08 13.92", "Ti 7.54 6.08 13.92", "Ti 3.77 6.14 13.91", "O 7.54 4.15 13.39", "O 0.01 4.15 13.39", "Ti 3.77 8.92 13.39", "Ti 5.64 3.79 13.38", "Ti 1.90 3.79 13.38", "Ti 9.44 3.80 13.37", "O 1.90 9.33 13.36", "O 5.65 9.33 13.36", "Ti 0.00 9.01 13.36", "Ti 7.55 9.01 13.36", "O 9.44 9.36 13.35", "O 3.77 4.17 13.34", "O 0.02 7.16 12.50", "O 7.53 7.16 12.50", "O 9.44 1.96 12.42", "O 1.91 1.96 12.42", "O 5.64 1.96 12.42", "O 3.77 7.10 12.41", "O 0.00 9.36 11.35", "O 7.55 9.36 11.35", "O 9.44 4.21 11.34", "O 1.88 4.22 11.34", "O 5.67 4.22 11.34", "O 3.77 9.35 11.34"]}, "run_times": ["r²SCAN+rVV10 relaxation of the starting surface in our DFT code, with other functionals' single points (144 atoms): 764 s on 16 vCPUs (AMD EPYC).", "r²SCAN+rVV10 relaxations of a gas in our DFT code, with other functionals' single points, 4 runs (2 to 3 atoms): 143 to 800 s each on 8 vCPUs (AMD EPYC).", "relaxations with the treatment undone, on the learned potential PET-MAD-S (1.6): 205 s on 16 vCPUs (Intel Xeon).", "HSE06 single points in our DFT code, from r²SCAN+rVV10's states (144 atoms): 64 s on one H100.", "basin hopping on the learned potentials PET-MAD-XS and PET-MAD-S (1.6), 2 runs (144 atoms): 1,554 to 2,033 s each on 16 vCPUs (AMD EPYC).", "r²SCAN+rVV10 relaxations of a coverage's candidates in our DFT code, with other functionals' single points (144 atoms): 3,515 s on 16 vCPUs (AMD EPYC 9755).", "HSE06 single points in our DFT code, from r²SCAN+rVV10's states (144 atoms): 2,114 s on 32 vCPUs (Intel Xeon)."]}